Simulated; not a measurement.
{"series": "Guests making the same hops into vacancies of amorphous MoN, in which only the guest changes", "guest": "Cu", "host": "amorphous MoN", "what": "One Cu atom on a site of Mo, hopping into a vacancy of that site's element beside it. A real glass needn't diffuse by vacancies, which can close up, above all when it's warm.", "method": "Plane-wave PAW DFT in our DFT code, in neutral cells at the host's own lattice, with a Gaussian smearing of 0.1 eV and no vibrational terms. r²SCAN relaxed the atoms to about 0.025 eV/Å, and ran climbing-image elastic bands to 0.06, at the one k-point (¼, ¼, ¼) and without the program's default test that a top has only one unstable direction. Its energies are single points with a search for lower electronic states, on a shifted 2×2×2 mesh, with a smooth cutoff centred on 510 eV, and are extrapolated to no smearing. PBEsol and RPBE have the same structures, scaled to the host's volume in that functional, with no relaxation or search of their own, so a very low barrier can come out negative. They start from r²SCAN's state, or for a foreign guest from V to Ni afresh, with a moment on it.", "search": "The learned potential PET-MAD-S 1.6 tried 24 random vacancies, each with up to three of its nearest like atoms. 24 stayed open at both ends of a hop with a barrier, and each took its easiest such hop. r²SCAN ran 12 of them for the host's own atom, and these are among those that it confirmed. So they aren't a fair sample of all its sites, and probably favour that atom over a guest. A guest starts from that atom's band. The potential also relaxed three bowed paths for it, and r²SCAN ran the lowest that went another way, if that was about as low. Other neighbours' hops, and the vacancy's way back round the guest, weren't tried.", "definitions": "The substitution energy is that of exchanging a host atom for the guest, with both elements as reservoirs. It and the binding count from any lower state to which the host relaxed once its atom was put back (host_settled_by_eV). A vacancy's formation energy is against its own element too. The binding is positive where the guest makes the vacancy cheaper to form. The barrier is the path's top over its start. The activation over the host's own atom is the guest's barrier, less that atom's on the same hop and less the binding. An element's reference is its crystal, relaxed in each functional: face-centred cubic Cu; body-centred cubic Mo. A rate is (kT/h) exp(−barrier/kT), with that prefactor assumed, for a guest that is already at the start. It ignores the hop back, and so is no rate of diffusion. Neighbours lie within 0.45 Å of the sum of the two covalent radii. Charges and volumes are Bader's, and are null where the program warned of unstable basins at or beside the guest, and for Be, whose charges proved erratic. Moments are Hirshfeld's, and in a host that is otherwise no magnet a small one on the cell alone may be an artefact. atoms_near lists those within 3.6 Å of the guest, by their x, y and z from it in Å. band is at the one k-point, and gives each image's distance of the guest from its start in Å, and its energy in eV. Of the other bands, an unfinished one was usually stopped as too high, so its top is no saddle, and one to no well ends under 0.05 eV below its top. band's_warnings are the program's own codes. estimated_change_at_a_relaxed_volume_eV comes from the pressures and the bulk modulus, and isn't included in any value.", "lab_check": "This sort of host hasn't been checked. In metallic glasses, changes between guests in the main method's mean activation over the host's own atom missed those in measured activation energies of diffusion by 105% of their size.", "known_errors": "Sites differ, and one guest's barriers in one host scatter by a median 60% of their mean. A missed path leaves a barrier too high. Twice as many bowed paths from another seed moved 48 barriers by a mean of 0.000 eV (0.0% of their mean size). Going from the one k-point to the mesh moved 1309 barriers of voids and vacancies by a mean of 0.05 eV (5% of their mean size), and a 3×3×3 mesh then moved 16 voids' barriers by a mean of 0.02 eV (1% of their mean size). VASP's r²SCAN, on the same structures, differed from 23 barriers by a mean of 0.005 eV (0.5% of their mean size). The test of a top's order left 13 voids' barriers unchanged, 12 of them in metallic glasses. Three more, in trial cells of nitrides, gave no comparison, as the repeat found a lower start. No larger cell was tried.", "the_host": {"cells": "3 periodic cells with no surface, chosen from four or five for a low energy and no strong Bragg peak, though so small a cell can be partly ordered or demixed. Learned potentials quenched them from the melt (NEP89, under 1 GPa, at about 400 K/ps; PET-MAD-S 1.6 at about 200 K/ps), with springs to keep hot anions from pairing. The learned PET-MAD-S 1.6 annealed each briefly and kept whichever of 430 or more local disturbances, swaps of unlike atoms among them, lowered it, and r²SCAN relaxed it to about zero stress. Such a glass can still settle further, and a deposited film can be more porous, less pure or crystalline.", "atoms_in_a_cell": {"Mo": 56, "N": 56}, "in_r²SCAN_without_spin": {"density_g_cm3": 7.95, "one_cell's_rough_bulk_modulus_GPa": 240, "states_at_the_Fermi_level_per_eV_and_atom": 0.39, "mean_Bader_charges_e": {"Mo": 1.4, "N": -1.4}}}, "over_the_hops": {"on_Mo_sites": {"substitution_energy_eV": {"count": 4, "mean": {"r²SCAN": 1.78, "PBEsol": 1.92, "RPBE": 1.75}, "r²SCAN's_range": [1.14, 2.09], "r²SCAN's_standard_error": 0.23, "methods'_agreement_beyond_0.05_eV": {"on_each_member's_sign": {"agree": 4, "disagree": 0}, "on_each_pair's_order": {"agree": 5, "disagree": 0, "too_close_to_tell": 1}}}, "binding_to_the_vacancy_eV": null, "barrier_eV": {"count": 4, "mean": {"r²SCAN": 0.37, "PBEsol": 0.38, "RPBE": 0.34}, "r²SCAN's_range": [0.06, 0.63], "r²SCAN's_standard_error": 0.14, "methods'_agreement_beyond_0.05_eV": {"on_each_member's_sign": {"agree": 4, "disagree": 0}, "on_each_pair's_order": {"agree": 4, "disagree": 0, "too_close_to_tell": 2}}}, "activation_over_the_host's_own_atom_eV": null}}, "hops": [{"hop": 1, "cell": 1, "between_sites_of": "Mo", "no_binding": "Beside the vacancy the guest led to an arrangement that is lower for the host's own atom too, and that gain would count as binding.", "doubts": ["Some of these results are doubtful; see the notes after them."], "barrier_eV": {"r²SCAN": 0.63, "PBEsol": 0.65, "RPBE": 0.58}, "end_over_start_eV": {"r²SCAN": -0.44, "PBEsol": -0.34, "RPBE": -0.39}, "substitution_energy_eV": {"r²SCAN": 2.09, "PBEsol": 2.28, "RPBE": 2.12}, "barrier_of_the_host's_own_atom_eV": {"r²SCAN": 0.97, "PBEsol": 1.08, "RPBE": 1.12}, "vacancy's_formation_energy_with_no_guest_eV": {"PBEsol": 2.92, "RPBE": 2.32}, "log10_of_the_hop's_rate_per_s": {"100 °C": {"r²SCAN": 4.3, "PBEsol": 4.1, "RPBE": 5.0, "spread": 0.9}, "400 °C": {"r²SCAN": 8.4, "PBEsol": 8.3, "RPBE": 8.8, "spread": 0.5}}, "in_r²SCAN": {"with_no_vacancy": {"distance_from_the_site_Å": 0.4, "neighbours": {"Mo": {"count": 8, "shortest_Å": 2.65, "mean_Å": 2.88}, "N": {"count": 3, "shortest_Å": 1.98, "mean_Å": 2.02}}, "charge_e": 0.47, "volume_Å³": 10.4, "moment_μB": 0.0}, "at_the_start": {"neighbours": {"Mo": {"count": 8, "shortest_Å": 2.74, "mean_Å": 2.94}, "N": {"count": 4, "shortest_Å": 2.02, "mean_Å": 2.09}}, "charge_e": 0.58, "volume_Å³": 10.7, "moment_μB": 0.0, "cell's_moment_μB": 0.2, "atoms_near": "N 0.33 1.91 -0.59; N 0.57 -1.24 1.52; N 1.54 -0.89 -1.16; N -1.35 -1.60 -0.52; Mo 0.44 0.36 2.68; Mo 2.48 -0.95 0.81; Mo -2.76 -0.34 0.11; Mo -1.13 1.66 -1.95; Mo 1.68 2.33 0.81; Mo 0.62 -0.33 -2.96; Mo -0.78 -2.80 1.18; N -2.63 1.65 -0.65; Mo -1.76 -1.20 -2.44; N 0.28 2.32 2.26; Mo 0.18 -2.81 -1.77; N -2.26 -1.57 1.94; Mo 3.03 0.64 -1.38; N 3.39 0.91 0.62"}, "at_the_top": {"neighbours": {"Mo": {"count": 9, "shortest_Å": 2.74, "mean_Å": 2.96}, "N": {"count": 4, "shortest_Å": 2.02, "mean_Å": 2.09}}, "charge_e": 0.59, "volume_Å³": 10.5, "moment_μB": 0.0, "atoms_near": "N 0.56 -1.20 1.53; N 0.38 1.95 -0.57; N 1.50 -0.91 -1.14; N -1.41 -1.58 -0.51; Mo 0.41 0.41 2.67; Mo -1.10 1.71 -1.85; Mo 2.47 -0.90 0.80; Mo -2.77 -0.26 0.12; Mo 0.58 -0.29 -2.93; N -2.45 1.70 -0.42; Mo 1.68 2.39 0.85; Mo -0.80 -2.76 1.19; Mo -1.83 -1.12 -2.41; Mo 0.13 -2.75 -1.76; N 0.26 2.37 2.27; N -2.27 -1.53 1.95; Mo 3.08 0.70 -1.39; N 3.35 0.97 0.64"}, "moving_most_across_the_top": "Mo, 5.4 Å from the guest", "at_the_end": {"neighbours": {"Mo": {"count": 9, "shortest_Å": 2.77, "mean_Å": 3.0}, "N": {"count": 3, "shortest_Å": 1.94, "mean_Å": 2.0}}, "charge_e": 0.55, "volume_Å³": 11.4, "moment_μB": 0.0}, "jump_Å": 2.67, "neighbours_left_behind": 8, "other_atoms_that_moved_over_1_Å": ["Mo 1.2"], "band": [[0.0, 0.0], [0.1, 0.66], [0.1, 0.56], [0.1, 0.45], [0.1, 0.42], [0.1, 0.35], [0.3, 0.36], [1.1, 0.21], [1.8, -0.3], [2.3, -0.47], [2.7, -0.54]], "moved_with_spin": false, "rise_in_the_cell's_pressure_from_start_to_top_GPa": 0.02, "estimated_change_at_a_relaxed_volume_eV": {"barrier": 0.0}}, "notes_on_the_results": {"doubts": ["The motion across the top is chiefly that of other atoms, so the barrier of the hopping atom's own step may differ."]}}, {"hop": 2, "cell": 1, "between_sites_of": "Mo", "no_binding": "The guest's places with and without the vacancy are 1.9 Å apart, so the difference between two sites would count as binding.", "doubts": ["At the start, the guest lies over 1 Å from its place in the hop of the host's own atom."], "barrier_eV": {"r²SCAN": 0.21, "PBEsol": 0.12, "RPBE": 0.19}, "end_over_start_eV": {"r²SCAN": 0.14, "PBEsol": 0.03, "RPBE": 0.13}, "substitution_energy_eV": {"r²SCAN": 2.09, "PBEsol": 2.26, "RPBE": 2.07}, "barrier_of_the_host's_own_atom_eV": {"r²SCAN": 1.17, "PBEsol": 1.1, "RPBE": 1.17}, "vacancy's_formation_energy_with_no_guest_eV": {"r²SCAN": 1.93, "PBEsol": 2.22, "RPBE": 1.52}, "log10_of_the_hop's_rate_per_s": {"100 °C": {"r²SCAN": 10.0, "PBEsol": 11.2, "RPBE": 10.3, "spread": 1.2}, "400 °C": {"r²SCAN": 11.5, "PBEsol": 12.2, "RPBE": 11.7, "spread": 0.7}}, "in_r²SCAN": {"with_no_vacancy": {"distance_from_the_site_Å": 0.5, "neighbours": {"Mo": {"count": 7, "shortest_Å": 2.66, "mean_Å": 2.97}, "N": {"count": 4, "shortest_Å": 1.9, "mean_Å": 2.08}}, "charge_e": 0.8, "volume_Å³": 9.6, "moment_μB": 0.0}, "at_the_start": {"neighbours": {"Mo": {"count": 5, "shortest_Å": 2.82, "mean_Å": 2.99}, "N": {"count": 4, "shortest_Å": 1.95, "mean_Å": 2.08}}, "charge_e": 0.81, "volume_Å³": 11.7, "moment_μB": 0.0, "atoms_near": "N -1.89 0.39 0.26; N 0.87 -1.77 0.17; N 1.45 0.96 -1.00; N 0.11 1.70 1.67; Mo -1.58 2.29 0.45; Mo 2.37 -1.30 -1.01; Mo 0.97 2.72 0.11; N -1.67 -1.90 -1.73; Mo -2.82 -1.30 -0.21; Mo 0.45 2.12 -2.40; N 0.59 -1.16 3.00; N 1.38 -1.38 -2.68; N -0.95 0.79 -3.08; Mo 1.73 -2.30 1.83"}, "at_the_top": {"neighbours": {"Mo": {"count": 6, "shortest_Å": 2.9, "mean_Å": 3.01}, "N": {"count": 4, "shortest_Å": 2.07, "mean_Å": 2.14}}, "charge_e": 0.77, "volume_Å³": 11.1, "moment_μB": 0.0, "atoms_near": "N 1.16 -1.34 -1.07; N 0.43 2.02 0.30; N 0.98 -0.67 1.74; N -1.50 0.90 -1.49; N -2.06 -1.47 0.42; Mo 2.22 -1.76 0.60; Mo -1.26 2.49 -0.77; Mo -2.63 0.29 1.28; Mo -2.47 -0.86 -1.35; Mo -0.72 2.29 1.96; N 1.81 1.38 -2.32; Mo -0.54 -0.55 3.21; Mo 1.54 2.95 -1.06; N -1.30 -1.50 -2.88; Mo 2.72 -0.75 -2.14; Mo 2.39 0.27 2.68"}, "moving_most_across_the_top": "the guest", "at_the_end": {"neighbours": {"Mo": {"count": 6, "shortest_Å": 2.79, "mean_Å": 2.96}, "N": {"count": 4, "shortest_Å": 2.06, "mean_Å": 2.09}}, "charge_e": 0.77, "volume_Å³": 10.7, "moment_μB": 0.0}, "jump_Å": 1.56, "neighbours_left_behind": 5, "other_atoms_that_moved_over_1_Å": [], "band": [[0.0, 0.0], [0.0, -0.03], [0.1, -0.06], [0.0, -0.06], [0.2, 0.04], [0.1, 0.05], [0.3, 0.09], [0.6, 0.12], [0.9, 0.17], [1.3, 0.22], [1.6, 0.16]], "band's_warnings": ["neb_end_point"], "moved_with_spin": false, "rise_in_the_cell's_pressure_from_start_to_top_GPa": -1.0, "estimated_change_at_a_relaxed_volume_eV": {"barrier": -0.03}}}, {"hop": 3, "cell": 2, "between_sites_of": "Mo", "no_binding": "The guest's places with and without the vacancy are 1.1 Å apart, so the difference between two sites might count as binding.", "doubts": ["Some of these results are doubtful; see the notes after them."], "barrier_eV": {"r²SCAN": 0.57, "PBEsol": 0.61, "RPBE": 0.43}, "end_over_start_eV": {"r²SCAN": -0.14, "PBEsol": -0.07, "RPBE": -0.21}, "substitution_energy_eV": {"r²SCAN": 1.14, "PBEsol": 1.15}, "barrier_of_the_host's_own_atom_eV": {"r²SCAN": 1.79, "PBEsol": 1.87, "RPBE": 1.65}, "vacancy's_formation_energy_with_no_guest_eV": {"r²SCAN": 1.06, "PBEsol": 1.34, "RPBE": 0.83}, "log10_of_the_hop's_rate_per_s": {"100 °C": {"r²SCAN": 5.2, "PBEsol": 4.7, "RPBE": 7.0, "spread": 2.3}, "400 °C": {"r²SCAN": 8.9, "PBEsol": 8.6, "RPBE": 9.9, "spread": 1.3}}, "host_settled_by_eV": {"r²SCAN": 0.22}, "in_r²SCAN": {"with_no_vacancy": {"distance_from_the_site_Å": 0.7, "neighbours": {"Mo": {"count": 6, "shortest_Å": 2.69, "mean_Å": 2.83}, "N": {"count": 2, "shortest_Å": 2.02, "mean_Å": 2.06}}, "charge_e": 0.22, "volume_Å³": 12.6, "moment_μB": 0.0, "cell's_moment_μB": 0.0}, "at_the_start": {"neighbours": {"Mo": {"count": 5, "shortest_Å": 2.71, "mean_Å": 2.88}, "N": {"count": 3, "shortest_Å": 1.94, "mean_Å": 2.08}}, "charge_e": 0.6, "volume_Å³": 12.4, "moment_μB": 0.0, "cell's_moment_μB": 0.3, "atoms_near": "N -0.23 -1.86 0.50; N -0.19 1.97 0.08; N -0.58 0.43 -2.21; Mo -2.08 -1.33 1.11; N 1.22 -1.61 -1.81; Mo 1.53 2.02 1.04; N -2.64 0.55 0.63; Mo -1.44 1.78 1.68; Mo -2.39 -0.36 -1.84; Mo 0.39 2.43 -1.85; N 2.57 -1.80 0.96; N 2.01 0.62 2.59; Mo 0.11 -3.19 -1.06; Mo 2.87 -1.93 -0.98; Mo -0.06 -1.37 -3.32"}, "at_the_top": {"neighbours": {"Mo": {"count": 7, "shortest_Å": 2.71, "mean_Å": 3.05}, "N": {"count": 1, "shortest_Å": 2.04, "mean_Å": 2.04}}, "charge_e": 0.37, "volume_Å³": 14.3, "moment_μB": 0.0, "atoms_near": "N -0.88 -1.84 0.00; N 2.13 -1.33 0.54; N 0.84 -1.10 -2.19; Mo -2.50 -0.76 0.72; Mo 1.05 2.48 0.54; N -0.64 2.71 -0.42; N -0.92 1.00 -2.64; N 1.69 1.15 2.22; Mo -1.78 2.24 1.19; Mo 0.63 -2.86 1.07; Mo 2.50 -1.43 -1.39; N -3.03 1.09 0.15; Mo -0.14 -2.79 -1.65; Mo 3.10 0.32 0.99; N -1.74 -1.31 2.48; N 0.89 -1.64 2.88; Mo -2.69 0.20 -2.23"}, "moving_most_across_the_top": "the guest", "at_the_end": {"neighbours": {"Mo": {"count": 9, "shortest_Å": 2.72, "mean_Å": 2.96}, "N": {"count": 2, "shortest_Å": 2.01, "mean_Å": 2.13}}, "charge_e": 0.3, "volume_Å³": 13.4, "moment_μB": 0.0}, "jump_Å": 2.08, "neighbours_left_behind": 5, "other_atoms_that_moved_over_1_Å": [], "band": [[0.0, 0.0], [0.1, 0.03], [0.2, 0.23], [0.3, 0.27], [0.4, 0.28], [0.5, 0.45], [0.8, 0.59], [1.1, 0.51], [1.4, 0.31], [1.9, -0.07], [2.1, -0.16]], "other_bands'_tops_eV": ["0.60"], "moved_with_spin": false, "rise_in_the_cell's_pressure_from_start_to_top_GPa": 0.17, "estimated_change_at_a_relaxed_volume_eV": {"barrier": 0.0}}, "notes_on_the_results": {"doubts": ["At the start, a host atom lies over 1 Å from its place in the hop of the host's own atom.", "At the end, a host atom lies over 1 Å from its place in the hop of the host's own atom."]}}, {"hop": 4, "cell": 3, "between_sites_of": "Mo", "no_binding": "The guest's places with and without the vacancy are 1.5 Å apart, so the difference between two sites might count as binding.", "doubts": ["At the start, the guest lies over 1 Å from its place in the hop of the host's own atom.", "Some of these results are doubtful; see the notes after them."], "barrier_eV": {"r²SCAN": 0.06, "PBEsol": 0.12, "RPBE": 0.17}, "end_over_start_eV": {"r²SCAN": 0.0, "PBEsol": -0.27, "RPBE": -0.02}, "substitution_energy_eV": {"r²SCAN": 1.81, "PBEsol": 2.01, "RPBE": 1.8}, "barrier_of_the_host's_own_atom_eV": {"r²SCAN": 1.16, "PBEsol": 1.19, "RPBE": 1.07}, "vacancy's_formation_energy_with_no_guest_eV": {"PBEsol": 1.6, "RPBE": 0.71}, "log10_of_the_hop's_rate_per_s": {"100 °C": {"r²SCAN": 12.1, "PBEsol": 11.3, "RPBE": 10.6, "spread": 1.5}, "400 °C": {"r²SCAN": 12.7, "PBEsol": 12.2, "RPBE": 11.9, "spread": 0.8}}, "in_r²SCAN": {"with_no_vacancy": {"distance_from_the_site_Å": 0.9, "neighbours": {"Mo": {"count": 6, "shortest_Å": 2.56, "mean_Å": 2.88}, "N": {"count": 3, "shortest_Å": 1.98, "mean_Å": 2.03}}, "charge_e": 0.58, "volume_Å³": 11.0, "moment_μB": 0.0}, "at_the_start": {"neighbours": {"Mo": {"count": 5, "shortest_Å": 2.7, "mean_Å": 3.1}, "N": {"count": 3, "shortest_Å": 1.82, "mean_Å": 2.05}}, "charge_e": 0.73, "volume_Å³": 13.1, "moment_μB": 0.0, "cell's_moment_μB": 0.5}, "at_the_top": {"neighbours": {"Mo": {"count": 3, "shortest_Å": 2.63, "mean_Å": 2.93}, "N": {"count": 3, "shortest_Å": 1.86, "mean_Å": 1.94}}, "charge_e": 0.77, "volume_Å³": 12.3, "moment_μB": 0.0}, "moving_most_across_the_top": "N, 3.3 Å from the guest", "at_the_end": {"neighbours": {"Mo": {"count": 3, "shortest_Å": 2.72, "mean_Å": 2.96}, "N": {"count": 3, "shortest_Å": 1.88, "mean_Å": 1.94}}, "charge_e": 0.83, "volume_Å³": 12.2, "moment_μB": 0.0}, "jump_Å": 1.11, "neighbours_left_behind": 4, "other_atoms_that_moved_over_1_Å": ["N 1.1", "Mo 1.0"], "band": [[0.0, 0.0], [0.5, 0.05], [0.8, -0.02], [0.9, 0.01], [0.9, 0.08], [0.9, 0.1], [0.9, -0.03], [0.9, -0.04], [1.0, -0.02], [1.1, 0.07], [1.1, -0.02]], "band's_warnings": ["neb_end_point"], "other_bands'_tops_eV": ["0.17"], "moved_with_spin": false, "rise_in_the_cell's_pressure_from_start_to_top_GPa": -0.62, "estimated_change_at_a_relaxed_volume_eV": {"barrier": -0.02}}, "notes_on_the_results": {"doubts": ["The motion across the top is chiefly that of other atoms, so the barrier of the hopping atom's own step may differ."]}}], "run_times": ["r²SCAN relaxations and elastic bands in our DFT code, for a hop into a vacancy, 4 runs (111 atoms): 52 to 77 s each on one H100.", "searches for lower electronic states, and single points in r²SCAN, PBEsol and RPBE, in our DFT code, 15 runs (111 to 112 atoms): 28 to 139 s each on one H200.", "a search for paths on the learned potential PET-MAD-S 1.6, 4 runs (111 atoms): 470 to 727 s each on 4 vCPUs (AMD EPYC, Intel Xeon).", "r²SCAN relaxations and elastic bands in our DFT code, for a hop into a vacancy, 4 runs (111 atoms): 47 to 108 s each on one H200.", "r²SCAN relaxations in our DFT code, of a guest on the host's site, 4 runs (112 atoms): 16 to 20 s each on one H200.", "r²SCAN relaxation of an element's crystal in our DFT code, 2 runs (1 atoms): 9 s each on 8 vCPUs (AMD EPYC).", "PBEsol relaxation of an element's crystal in our DFT code, 2 runs (1 atoms): 7 s each on 8 vCPUs (AMD EPYC).", "RPBE relaxation of an element's crystal in our DFT code, 2 runs (1 atoms): 6 to 8 s each on 8 vCPUs (AMD EPYC).", "searches for lower electronic states, and single points in r²SCAN, PBEsol and RPBE, in our DFT code (112 atoms): 51 s on one H100."]}